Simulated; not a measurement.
{"formula": "VSe2", "space_group": "P-3m1", "property": "relaxed structure and ground state", "method": {"name": "BLYP", "program": "dft", "in_general": "The crystal is relaxed with density functional theory in a plane-wave PAW code, using BLYP, a GGA functional, with spin. DFT starts from a learned potential's guess (PET-MAD or PET-OMat) where that lies near the starting structure, and from the starting structure too where the guess goes far. A few collinear magnetic orders are tried wherever a moment survives, and the relaxation keeps the starting symmetry unless such an order lowers it. All this is at 0 K, for perfectly ordered crystals, without zero-point energy, spin–orbit coupling, a Hubbard U or long-range dispersion forces.", "caveats": ["The ground state's runs didn't search the filling of the open d or f shell, so a state of lower energy, perhaps with a gap, may have been missed."]}, "caution": "Some of these results are doubtful; see the notes after them.", "values": {"volume_Å3_per_atom": 43.57, "density_g_per_cm3": 2.65, "formation_energy_eV_per_atom": -0.681, "band_gap_eV": 0.0, "magnetic_order": "ferromagnetic", "net_spin_moment_μB_per_formula_unit": 1.05, "largest_atomic_spin_moment_μB": 1.12}, "structure": {"cell": {"a": 3.509, "c": 12.254}, "sites": [["V", "1a", 0, 0, 0], ["Se", "2d", "1/3", "2/3", 0.1255]], "relaxed_in": "BLYP", "starting_structure": "a calculated one from the Materials Project", "before_relaxation": {"space_group": "P-3m1", "cell": {"a": 3.426, "c": 6.35}, "sites": [["V", "1a", 0, 0, 0], ["Se", "2d", "1/3", "2/3", 0.2413]]}}, "notes_on_the_results": {"notes": ["Relaxed VSe₂: space group P-3m1, 3 atoms in the primitive cell, 43.57 Å³ per atom, 2.65 g/cm³", "Neighbours: V has 6 Se at 2.54 Å [VSe₆ octahedron]. Se has 3 V at 2.54 Å. The shortest V–V distance is 3.51 Å.", "The strongest bonds, judged by their lengths, form layers.", "DFT ends in this structure both from the starting structure and from a learned potential's guess.", "Formation energy: −0.681 eV per atom, from bcc V (space group Im-3m) and trigonal Se (space group P3_121).", "Magnetism: undecided, since the lowest states are too close to rank with confidence. One has opposed spins and no net moment, and the results here are for another, which is ferromagnetic, with a net moment of 1.05 μB per formula unit (μ₀M = 0.093 T). The moments within atomic spheres, whose radii are about 0.4 of each atom's shortest bond and so grow with it, are V 1.12, Se −0.09 μB.", "This is the lowest state found from 11 collinear starts. On the structure to which parallel spins first relaxed, rougher runs with fewer k-points give the states these energies in meV per V, by the share of V–V pairs that are opposed: parallel, 0; none at 3.51 Å, none at 6.08 Å and all at 11.65 Å, 0.0; 1/3 at 3.51 Å, 2/3 at 6.08 Å and none at 11.65 Å (0.9 μB on V), +34; 2/3 at 3.51 Å, 1/3 at 6.08 Å and none at 11.65 Å (0.8 μB on V), +35. With each relaxed and with the full k-points, the best other state lies within 0.1 meV per V of it. The list leaves out further states, from +47 up.", "Band gap (BLYP): none, so it is a metal. The density of states at the Fermi level, averaged over about 0.1 eV, is 0.43 per eV per atom. Its spin polarisation is 76%, in favour of the majority spin."], "on_the_method": {"caveats": ["Its layers, chains or molecules are all but unbound in this functional, so its volume probably depends on where the relaxation stopped."]}}, "run_times": {"this_calculation": ["BLYP single point, 13 runs: from 3 s (3 atoms, 196 k-points, spin-polarised) to 7 s (6 atoms, 288 k-points, spin-polarised, light settings) on 4 vCPUs, summing to 63 s.", "BLYP single point, 2 runs (12 atoms, 108 k-points, spin-polarised, cell with vacuum, light settings): 6 to 17 s each on 16 vCPUs.", "BLYP relaxation, unconverged (3 atoms, 576 k-points, spin-polarised, 30 steps): 51 s on 4 vCPUs (AMD EPYC).", "BLYP relaxation, 5 runs (3 atoms, spin-polarised): from 4 s (144 k-points, 2 steps) to 39 s (432 k-points, 17 steps) on 4 vCPUs, summing to 79 s.", "BLYP relaxation, 6 runs (spin-polarised): from 24 s (3 atoms, 1,800 k-points, 13 steps) to 1.7 min (12 atoms, 96 k-points, cell with vacuum, 18 steps) on 16 vCPUs, summing to 5.4 min.", "BLYP single point with band energies (3 atoms, 2,304 k-points, bands at 182 k-points, spin-polarised, cell with vacuum): 21 s on 4 vCPUs (AMD EPYC).", "Together these used 1.8 vCPU-hours."]}}